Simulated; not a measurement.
{"formula": "SrZrO3", "space_group": "Pnma", "property": "relaxed structure and ground state", "method": {"name": "PBE+D3", "program": "dft", "in_general": "The crystal is relaxed with density functional theory in a plane-wave PAW code, using PBE+D3, with spin. That is PBE, a GGA functional, with the D3(BJ) correction for dispersion forces. DFT starts from a learned potential's guess (PET-MAD or PET-OMat) where that lies near the starting structure, and from the starting structure too where the guess goes far. A few collinear magnetic orders are tried wherever a moment survives, and the relaxation keeps the starting symmetry unless such an order lowers it. All this is at 0 K, for perfectly ordered crystals, without zero-point energy, spin–orbit coupling or a Hubbard U."}, "structure": {"cell": {"a": 5.84, "b": 8.203, "c": 5.787}, "sites": [["Sr", "4c", 0.0318, 0.25, 0.493], ["Zr", "4a", 0, 0, 0], ["O", "4c", 0.4803, 0.25, 0.5773], ["O", "8d", 0.2135, 0.5407, 0.7132]], "relaxed_in": "PBE+D3", "starting_structure": "a measured one from the Crystallography Open Database", "before_relaxation": {"space_group": "Pnma", "cell": {"a": 5.811, "b": 8.196, "c": 5.791}, "sites": [["Sr", "4c", 0.0242, 0.25, 0.496], ["Zr", "4a", 0, 0, 0], ["O", "4c", 0.488, 0.25, 0.589], ["O", "8d", 0.208, 0.525, 0.7197]]}}, "values": {"volume_Å3_per_atom": 13.86, "density_g_per_cm3": 5.44, "formation_energy_eV_per_atom": -3.38, "band_gap_eV": 3.78, "least_direct_gap_eV": 3.81, "magnetic_order": "none"}, "measured": ["Measured at an unlisted temperature: a = 5.811 Å, b = 8.196 Å and c = 5.791 Å (Cavalcante et al., Solid State Sciences 9, 1020, 2007; COD 1528398). The relaxed volume is 0.5% larger. In the measured cell, the relaxed fractional coordinates put every atom within 0.14 Å of its measured place."], "notes_on_the_results": {"notes": ["Relaxed SrZrO₃: space group Pnma, 20 atoms in the primitive cell, 13.86 Å³ per atom, 5.44 g/cm³", "Neighbours: Sr has 10 O (8 at 2.50 to 2.90 and 2 at 3.26 to 3.31 Å) [2 more O at 3.47 Å]. Zr has 6 O (4 at 2.10 and 2 at 2.11 Å) [ZrO₆ octahedron]. O1 has 2 Zr at 2.10 Å (155° apart) and 4 Sr (2 at 2.50 to 2.66 and 2 at 3.26 to 3.31 Å). O2 has 2 Zr at 2.10 and 2.11 Å (155° apart) and 3 Sr (1 at 2.53, 1 at 2.79 and 1 at 2.90 Å). The shortest Sr–Zr distance is 3.42 Å.", "Formation energy: −3.380 eV per atom, from fcc Sr (space group Fm-3m), hcp Zr (space group P6_3/mmc) and O₂ molecules.", "Magnetism: no moments survive from a start with parallel spins.", "Band gap (PBE+D3): 3.78 eV, indirect, from a point near k = (0, 0, 0.13) to Γ. At their nearest, the two edges' k-points lie 0.14 Å⁻¹ apart. The least direct gap is 3.81 eV, at Γ. Here k is in the reciprocal axes of the conventional cell."]}, "run_times": {"this_calculation": ["PBE+D3 single point, 2 runs (20 atoms): 12 s (150 k-points) and 27 s (36 k-points, spin-polarised) on 4 vCPUs.", "PBE+D3 relaxation (20 atoms, 36 k-points, 4 steps): 10 s on 4 vCPUs (AMD EPYC).", "PBE+D3 single point with band energies (20 atoms, 36 k-points, bands at 73 k-points): 19 s on 16 vCPUs (AMD EPYC).", "PBE+D3 single point with band energies, 2 runs (20 atoms, 36 k-points): 6 s (bands at 10 k-points) and 9 s (bands at 29 k-points) on 4 vCPUs (AMD EPYC).", "s-dftd3, D3 dispersion energies at several volumes (20 atoms): 2 s on 4 vCPUs (AMD EPYC).", "Together these used 9.5 vCPU-minutes."]}}